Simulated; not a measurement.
{"formula": "BaCN2", "space_group": "R-3c", "property": "surface energy and band edges", "of": {"face": "(4 1 -5 0)", "termination": "N, with N at 0.42 Å and BaC at 0.60 Å beneath it as cut"}, "method": {"name": "r²SCAN on a slab", "program": "dft"}, "notes": ["The cut breaks 9.4 Ba–N (2.87 to 2.88 Å) and 4.7 Ba–C (3.17 Å) bonds per nm², for the two new faces together.", "The slab is bare and stoichiometric. A learned potential (PET-OMat) chose its cut and starting positions, from which r²SCAN relaxed it.", "The remaining notes are on the crystal's structure and ground state.", "A real form can lie above another if it is made at high pressure or temperature. DFT can also misrank two forms, as r²SCAN puts rutile above anatase, and hcp Co above bcc.", "The gap in r²SCAN is typically 20 to 30% too narrow, by our tests."], "caution": "Some of these results are doubtful; see the notes after them.", "values": {"surface_energy_J_per_m2": null, "ionisation_energy_eV": null, "electron_affinity_eV": null}, "structure": {"cell": {"a": 14.879, "c": 7.522}, "sites": [["Ba", "18e", 0.2084, 0, 0.25], ["C", "18e", 0.783, 0, 0.25], ["N", "36f", 0.0465, 0.2392, 0.8931]], "relaxed_in": "r²SCAN", "starting_structure": "a calculated one from the Materials Project", "slab": {"atoms": 96, "thickness_A": 11.2, "surface_cell": {"a": 7.52, "b": 22.87, "gamma": 83.7}}}, "ground_state": {"method": "r²SCAN", "program": "dft", "energy_above_hull_meV_per_atom": 53, "magnetic_order": "none"}, "notes_on_the_results": {"notes": ["More than 3.5 Å below the face, neighbouring atoms move 1.8 Å against each other as the slab relaxes, so it may no longer be a piece of this crystal. So its figures are unreliable, and none is given as a value.", "The remaining notes are on the crystal's structure and ground state.", "The crystal lies 53 meV per atom above another structure of this formula, one from our own calculations in space group I4/mcm."], "on_the_method": {"known_error": "None applies, since it gives no value."}}, "run_times": {"this_property": ["The learned potential PET-OMat, first guess at the structure, which DFT may not use (24 atoms): 10 s on 4 vCPUs (AMD EPYC).", "The learned potential PET-OMat, screening and relaxations of candidate slabs, 4 runs: from 1.9 min (at most 128 atoms, 1 face) to 9.4 min (at most 128 atoms, 14 faces) on 16 vCPUs, summing to 22 min.", "r²SCAN relaxation in a fixed cell, 7 runs (cell with vacuum): from 17 s (48 atoms, 6 k-points, 5 steps) to 5.5 min (96 atoms, 3 k-points, 21 steps) on 16 vCPUs, summing to 13 min.", "r²SCAN single point, 5 runs: from 22 s to 66 s (both of those: 24 atoms, 36 k-points) on 4 vCPUs, summing to 2.9 min.", "r²SCAN single point, 8 runs (cell with vacuum): from 11 s (72 atoms, 2 k-points) to 89 s (144 atoms, 3 k-points) on 16 vCPUs (Intel Xeon), summing to 5.5 min.", "r²SCAN single point with band energies, 3 runs (cell with vacuum): from 50 s (72 atoms, 9 k-points, bands at 20 k-points) to 3.6 min (120 atoms, 6 k-points, bands at 14 k-points) on 16 vCPUs (Intel Xeon), summing to 7.2 min.", "r²SCAN single point with band energies (24 atoms, 3×3×3 k-mesh, bands at 1 k-point): 20 s on 4 vCPUs (Intel Xeon).", "HSE06 single point with band energies (24 atoms, 3×3×3 k-mesh, bands at 2 k-points): 34 s on 16 vCPUs (Intel Xeon).", "HSE06 single point, 3 runs (cell with vacuum): from 55 s (48 atoms, 4 k-points) to 4.0 min (96 atoms, 2 k-points) on 16 vCPUs (Intel Xeon), summing to 6.2 min.", "Together these used 15 vCPU-hours.", "These runs were for 4 cuts of its faces together."]}}